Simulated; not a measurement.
{"formula": "NbOCl3", "space_group": "P-42_1m", "property": "electronic permittivity and Born charges", "method": {"name": "HSE06 perturbation theory, with the ions held, on the structure from r²SCAN+rVV10", "program": "dft", "known_error": "In our tests of HSE06 on 19 crystals without moments, the electronic permittivity was typically 2% from the measured one, and at worst 35% too low."}, "notes": ["The indices and the reflectance, at normal incidence, hold well below the gap and above the vibrations, and the polarisability is by Clausius and Mossotti's relation. A single permittivity is a mean over directions, and the single index and the reflectance follow from the mean electronic permittivity. The principal indices are listed lowest first, and the birefringence is their spread.", "Tensors have x along a and y in the plane of a and b, and a Born tensor is that of the atom at its site's listed position, with a row for each direction of the field. An element's sites are numbered in the structure's order.", "The structure's stability wasn't tested in HSE06.", "The remaining notes are on the crystal's structure and ground state.", "The gap of a halide in r²SCAN+rVV10 is typically 25 to 35% too narrow, by our tests."], "caution": "Some of these results are doubtful; see the notes after them.", "structure": {"cell": {"a": 10.84, "c": 3.879}, "sites": [["Nb", "4e", 0.1276, 0.6276, 0.2025], ["O", "4e", 0.1154, 0.6154, 0.746], ["Cl", "4e", 0.3939, 0.8939, 0.7393], ["Cl", "8f", 0.107, 0.8363, 0.2532]], "relaxed_in": "r²SCAN+rVV10", "starting_structure": "a measured one from the Crystallography Open Database"}, "values": {"electronic_permittivity": 3.67, "refractive_index": 1.91, "principal_refractive_indices": [1.895, 1.895, 1.953], "birefringence": 0.058, "reflectance_below_the_gap": 0.098, "electronic_polarisability_Å3_per_formula_unit": 12.8, "electronic_permittivity_tensor": [[3.59, 0, 0], [0, 3.59, 0], [0, 0, 3.82]], "born_charges_e": [{"site": "Nb", "mean": 5.5, "tensor": [[4.48, 0.39, 0.45], [0.39, 4.48, 0.45], [0.25, 0.25, 7.55]]}, {"site": "O", "mean": -2.67, "tensor": [[-0.79, -0.17, -0.35], [-0.17, -0.79, -0.35], [-0.18, -0.18, -6.42]]}, {"site": "Cl1", "mean": -1.1, "tensor": [[-1.43, 0.41, -0.05], [0.41, -1.43, -0.05], [-0.02, -0.02, -0.43]]}, {"site": "Cl2", "mean": -0.87, "tensor": [[-0.31, 0.03, 0], [0.16, -1.94, -0.19], [0.03, -0.14, -0.35]]}]}, "ground_state": {"method": "r²SCAN+rVV10", "program": "dft", "energy_above_hull_meV_per_atom": 0, "magnetic_order": "none"}, "notes_on_the_results": {"notes": ["Those differ slightly, which adds to the error of any difference between the runs, and can by itself fail a check.", "The field's k-mesh was a little too coarse. So HSE06's response is corrected by two thirds of the change that r²SCAN shows from that mesh to a converged one, since HSE06's electronic permittivity changed by about that share in our tests. Uncorrected, the mean electronic permittivity is 3.62."]}, "run_times": {"this_property": ["HSE06 single point (20 atoms, 6 k-points): 14 s on 16 vCPUs (AMD EPYC).", "HSE06 DFPT permittivity and Born charges with their ground state (20 atoms, 6 k-points): 8.2 min on 16 vCPUs (AMD EPYC).", "r²SCAN DFPT permittivity and Born charges with their ground state (20 atoms, 6 k-points): 1.7 min on 4 vCPUs (AMD EPYC).", "r²SCAN DFPT permittivity and Born charges with their ground state (20 atoms, 24 k-points, further k-points of its own for the field's response): 27 s on 16 vCPUs (AMD EPYC).", "Together these used 2.5 vCPU-hours."]}}